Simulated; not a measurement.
{"formula": "HfMn4Ga", "space_group": "F-43m", "property": "magnetocrystalline anisotropy and orbital moments", "method": {"name": "r²SCAN with spin–orbit coupling, in the projected form, by second variation, summed by tetrahedra, without the spins' canting", "program": "dft", "known_error": "On 20 ferromagnetic metals in our tests, given their measured structures and orders, it had the measured easy direction for 16 and the anisotropy constant within a factor of two for 10, but another order can reverse its sign. r²SCAN has no unique form for spins that can tilt. On 60 random magnets with small cells, in the DFT code but with smearing, older PAW data and coarser k-meshes, the spin–orbit part in its multicollinear form, which we trust less, differed from the projected form's by a median of 21%, and had the other sign for 6."}, "notes": ["With so heavy an element, second variation can be a third off a self-consistent result.", "The anisotropy is for 0 K, and includes the dipolar energy. We haven't tested the orbital moments against measurements.", "The remaining notes are on the crystal's structure and ground state.", "r²SCAN can give a metal moments that are too large, or that the real one lacks, and can choose the wrong order."], "caution": "The crystal's structure or ground state is in some doubt; see the notes after the results.", "values": {"anisotropy_constant_MJ_per_m3": 0.32, "anisotropy_energy_meV_per_magnetic_atom": 0.043, "easy_axis": "c", "direction_is_clear_of_the_k_point_error": true, "orbital_moments_μB": {"spins along c": {"Mn": 0.007}, "spins along a": {"Mn": 0.005}}}, "structure": {"cell": {"a": 7.013}, "sites": [["Hf", "4a", 0, 0, 0], ["Mn", "16e", 0.6234, 0.6234, 0.6234], ["Ga", "4c", 0.25, 0.25, 0.25]], "relaxed_in": "r²SCAN", "starting_structure": "a calculated one from the Alexandria database"}, "ground_state": {"method": "r²SCAN", "program": "dft", "energy_above_hull_meV_per_atom": 126, "magnetic_order": "antiferromagnetic"}, "notes_on_the_results": {"notes": ["In the calculated order, spins are opposed in 2/3 of the Mn–Mn pairs at 2.45 Å and in none at 2.51 Å. The real crystal's pattern can be another.", "Spin–orbit coupling is added to the collinear state by second variation. In r²SCAN the spin moments within atomic spheres are Mn ±2.73 μB.", "The easy axis is c. Spins at right angles to it, along a, cost 0.043 meV per magnetic atom more, so K = 0.318 MJ/m³, to within about 0.050 from the k-points and how they are summed. The order has less symmetry than the crystal, and this is for the domain whose spins are reversed by the shortest step along [011] and kept by that along [110].", "In meV per magnetic atom, the energy along a less that along c is made of +0.095 from spin–orbit coupling in second variation with smearing, +0.013 from removing the smearing and −0.065 from the dipolar fields between the atoms (without a sample's shape). Half the change in each element's spin–orbit energy is Hf +0.049, Mn +0.049, Ga −0.001. That splits what two elements cause together equally between them, and would add up to the first part if second order were exact.", "Orbital moments are means over a site's atoms, projected on orthogonalised (Löwdin) atomic orbitals, in second variation, and positive where parallel to the atom's spin.", "The dipolar part is summed over the spin density of the run without spin–orbit coupling. It leaves out each atom's field on itself, taking an atom to be all the points that lie nearest to it. With touching spheres as the atoms, it would be −0.067 meV per magnetic atom, in place of −0.065.", "In its projected form, r²SCAN sees the spin density only along the direction that is being tested, so a tilt of the spins away from that direction has no exchange field. Symmetry lets the spins cant when they lie along some of these directions. The projected form leaves out the energy of that canting, which can exceed the whole anisotropy, and reverse its sign.", "The finest k-mesh has 5,832 points. The directions' energies are summed on it by tetrahedra, which have no smearing but converge more slowly with the k-mesh. The density, the spin and orbital moments and the elements' shares have a Gaussian smearing of 0.1 eV. The PAW data and the cutoff, of 528 eV, are the defaults of the DFT code.", "The remaining notes are on the crystal's structure and ground state.", "In its magnetic order, a distortion strains the crystal by up to 0.9% and shifts atoms by up to 0.03 Å, which is averaged out in the structure that is given."]}, "run_times": {"this_property": ["r²SCAN single point (12 atoms, 216 k-points, spin-polarised): 67 s on 4 vCPUs (Intel Xeon).", "NumPy and SciPy, dipolar sum over the spin density: 9 s on 4 vCPUs (Intel Xeon).", "r²SCAN single point with force-theorem magnetic anisotropy, continued from the converged state, 2 runs (12 atoms, 216 k-points, spin-polarised): 12 min (1,728-point k-mesh for the non-self-consistent bands) and 34 min (5,832-point k-mesh for the non-self-consistent bands) on 4 vCPUs (Intel Xeon).", "Together these used 3.2 vCPU-hours."]}}